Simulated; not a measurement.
{"formula": "K3YSi2O7", "space_group": "P6_3/mmc", "property": "large polarons", "method": {"name": "r²SCAN, by Fröhlich's model and Feynman's solution of it, from the band masses, the Born charges and the vibrations at Γ", "program": "dft", "known_error": "In our tests on six simple semiconductors and halides, the electrons' coupling lay within 20% of the value that follows from measurements in five (listed by Devreese, arXiv:cond-mat/0004497) and was half of it in CuCl (whose measured phonon we took from memory), and holes, edges of d or f bands and compounds of Pb, Bi or Po weren't tested."}, "notes": ["Masses are in electron masses, at the polar phonons' energy from each band edge, and α is the Fröhlich coupling. The model leaves out short-range forces, which can trap a carrier whatever its α.", "The remaining notes are on the crystal's structure and ground state.", "The gap in r²SCAN is typically 20 to 30% too narrow, by our tests."], "caution": "Some of these results are doubtful; see the notes after them.", "structure": {"cell": {"a": 5.775, "c": 14.102}, "sites": [["K", "2b", 0, 0, 0.25], ["K", "4f", "1/3", "2/3", 0.5882], ["Y", "2a", 0, 0, 0], ["Si", "4f", "1/3", "2/3", 0.133], ["O", "2c", "1/3", "2/3", 0.25], ["O", "12k", 0.1795, 0.359, 0.0965]], "relaxed_in": "r²SCAN", "starting_structure": "a calculated one from the Materials Cloud three-dimensional crystals database, as copied in the data set Massive Atomic Diversity"}, "values": {"electron_frohlich_coupling": null, "electron_polaron_binding_meV": null, "electron_polaron_mass_m_e": null, "hole_frohlich_coupling": null, "hole_polaron_binding_meV": null, "hole_polaron_mass_m_e": null, "mean_longitudinal_polar_phonon_meV": null}, "ground_state": {"method": "r²SCAN", "program": "dft", "energy_above_hull_meV_per_atom": 0, "magnetic_order": "none"}, "notes_on_the_results": {"notes": ["A vibration at Γ is imaginary, at 45i cm⁻¹, so the crystal would distort. That vibration's kinetic energy is 68% O and 29% K.", "ε∞ is 2.61. What follows is for the undistorted crystal, and leaves out any vibration that stays imaginary with the long wave's own field. By the others, 1/ε∞ − 1/ε₀, as a mean over directions, is 0.257. The longitudinal polar modes that screen most lie between 24 and 133 meV. One mean stands for them only roughly. Of all this, only ε∞ counts as a value.", "Electrons, at Γ: the conductivity mass is 0.61, and α uses ⟨√m⟩² = 0.61. Summed over the polar modes, α is 3.29, and with a mean phonon of 56 meV the length √(ħ/2mω) is 10.6 Å. The polaron is bound by 193 meV, and its mass is 1.2. None of these numbers for the electrons counts as a value, since the crystal would distort.", "Holes, at Γ: the conductivity mass is 2.3, and α uses ⟨√m⟩² = 2.8, over 2 bands. Summed over the polar modes, α is 6.96, and with a mean phonon of 57 meV the length √(ħ/2mω) is 4.9 Å. The polaron is bound by 460 meV, and its mass is 250. With the band's anisotropy, the coupling is taken to add to the polaron's mass as α = 10.02 would in a round band. The bands' mixing, which is left out, would make the polaron heavier. By direction and band, the masses run from about 1.3 to 33 or more, so one mass stands for them only roughly. The polaron's binding and mass are unsure, since so strongly coupled a carrier may well trap itself and hop, which a large polaron's model doesn't describe. None of these numbers for the holes counts as a value, since the crystal would distort."]}, "run_times": {"this_property": ["r²SCAN DFPT Γ-point phonons, permittivity and Born charges with their ground state (26 atoms, 32 k-points, further k-points of its own for the field's response): 46 s on 16 vCPUs (AMD EPYC).", "r²SCAN single point with band energies (26 atoms, 32 k-points, bands at 42 k-points): 13 s on 16 vCPUs (Intel Xeon).", "Together these used 16 vCPU-minutes."]}}